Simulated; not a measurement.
{"title": "H₂O breaking the last Ge–Si back bond of (*Si)GeH₂(OH), on Si(111), with one H on each top Si atom", "sort": "cleavage of the last back bond", "process": "chemical etching, by neutral molecules or atoms in a vacuum, with no ions, light or solvent", "equation": "(*Si)GeH₂(OH) + H₂O(g) → *SiH + GeH₂(OH)₂(g)", "notation": "A star marks an atom that is bound to the rest of the solid, a dot a dangling bond, and (g) one molecule or atom in the gas.", "surface": "Si(111), with one H on each top Si atom. In place of one H, a further Ge atom with H, H and OH was bound to the surface.", "molecules": ["H₂O, water"], "series": [{"series": "A molecule breaks one of a surface atom's bonds (the proton's relay: none; the surface: Si(111), with one H on each top Si atom; the site: 1; the bond: to *Si (a back bond); the atom's end groups: H₂(OH); the atom's bonds to the solid: 1; the added atom: Ge)", "what_changes": "the etchant", "here": "H₂O"}, {"series": "A molecule breaks one of a surface atom's bonds (the etchant: H₂O; the proton's relay: none; the surface: Si(111), with one H on each top Si atom; the site: 1; the bond: to *Si (a back bond); the atom's bonds to the solid: 1; the added atom: Ge)", "what_changes": "the atom's end groups", "here": "H₂(OH)"}], "method": {"slab": "The slab was cut from the bulk crystal, with 3 bilayers and an H-capped back. The lowest bilayer and its H are held. For this record DFT relaxed all but the 27 held atoms of the slab's 76 (GeSi₅₄H₂₀O), in a periodic cell of 11.53 by 11.53 Å at 120° (1.15 nm²) that is 27.5 Å high. The cell's sides and the held atoms' places were set beforehand, with our DFT code, another plane-wave PAW code.", "dft": "Plane-wave PAW DFT in VASP 6.6.1, with a cutoff of 500 eV, a 2×2 mesh of k-points shifted from Γ by 0.5 and 0.5 of a step, Gaussian smearing of 0.01 eV and a dipole correction. Each gas is one molecule in a box, at the same cutoff. The PAW datasets are VASP's Ge_d, H_GW, O_GW_new and Si, whose projectors are applied in real space on slabs. Structures were converged on r²SCAN+rVV10's own forces, to 0.03 eV/Å unless a doubt says otherwise, by our optimiser, in which a learned potential only chooses the next point. Each energy is then a single point from a fresh start, with its total moment held at a whole number. Where a closed shell on a slab had orbitals that polarise easily, or a narrow gap, a start with opposed moments was tried too, and a triplet if that won, if the gap was narrow or, in r²SCAN+rVV10, if one atom had filled and empty levels close together. A molecule with a small gap was tried at other total moments. Other methods began from r²SCAN+rVV10's moments, and on a slab kept an open shell's total. The lowest state is given, and that search can miss a lower one. The values in HSE06-D3(BJ), rev-vdW-DF2 and RPBE are such single points on r²SCAN+rVV10's structures, and not those methods' own minima or saddles. RPBE has no dispersion term, so can put a state that dispersion binds, as it does a large adsorbed molecule, far too high. The values on a finer k-mesh are single points on the same structures. Short launches in RPBE start each run, seed its spins, and print the charges of r²SCAN+rVV10's orbitals, which they then hold still. Their energies and forces, of which VASP can warn, aren't used. HSE06's exact exchange is on VASP's coarser grid (PRECFOCK = Fast), which by an estimate puts about 1% of such cases off by 0.02 to 0.05 eV, or over 10% of a small value.", "search": "Paths were searched with the potential PET-MAD (PET-MAD-S 1.6, learned from r²SCAN without spin), with D3(BJ) added. From 1 choice of reacting atoms it relaxed 104 poses with the bonds half made, tried to climb from 10 of them to saddles, and drove the bonds from 10 other starts, and found 19 paths, repeats included. 6 of the lowest paths were then tried in DFT. The record gives one that runs downhill from the gas if there is one, and otherwise the lowest, preferring those without side reactions. Each saddle has a negative curvature in DFT, and was followed down on both sides. A lower path, or another reaction altogether, may exist. Any barrier between the gas and the path's start wasn't searched for in DFT. Beside those counts, a second search from 26 new starts, with another learned potential, offered DFT two further paths. The path that is given came from it. The lowest product was also sought by a second search, from new starts.", "clusters": "A value “on a cluster” is the slab's in HSE06-D3(BJ), plus the named method's less HSE06-D3(BJ)'s on H14GeO2Si4, which is cut from each structure around the reacting atoms, with H on its 9 cut bonds. A gas is its own cluster. Those runs are PySCF's, all-electron and scalar-relativistic (X2C), with density fitting and no counterpoise correction. The functionals are in x2c-TZVPPall with added diffuse functions, and the VV10 and rVV10 terms are evaluated on densities that were converged without them. CCSD(T) is on restricted Hartree–Fock orbitals in x2c-TZVPPall, with a frozen core, and without the empty natural orbitals that MP2 and HSE06 hardly fill. MP2 adds those orbitals and the step to x2c-QZVPPall with diffuse functions, without extrapolating. Whatever the cluster leaves out, such as most of a molecule's binding by dispersion, stays the hybrid's. As a test of the cut, the change from r²SCAN+rVV10 to HSE06-D3(BJ) in the barrier differs by 0.02 eV between cluster and slab, or 1% of that value. In six steps of deposition, ωB97M-V's values on a cluster lay a mean 0.07 eV (6%) from its values on the whole slab in our DFT code, mostly binding more, and 0.19 eV (25%) for one adsorption.", "zero_point_terms": "They are harmonic, from the vibrations of 12 atoms at and around the reacting bonds, with all the others held. DFT's are from central differences of 0.03 Å, which soften the turning of an X–H, so that a free H₂'s or HF's reads up to about 200i cm⁻¹. "}, "known_errors": ["Where 17 saddles from the same search were set against experiments, mostly for small molecules on silicon and metals, r²SCAN+rVV10's energy from the gas was off by 0.38 eV on average (70% of their mean size), and too low in 16. Against seven measured activation energies of eliminations from silanes, halodisilanes and germanes in the gas, r²SCAN+rVV10 with zero-point terms was off by 0.18 eV on average (8%), and missed our mark on the changes between like reactions (0.28 eV off, or about 100% of their mean size). On those molecules ωB97M-V (7%) and CCSD(T) (5%) met our marks. The highest step of one atom's removal didn't predict the measured activation energies of eight whole etches of Si and SiO₂, and missed our mark. Three of those, all by halogens or their atoms, had a stage for which no path to a stable product was found, and the other five were off by 0.8 eV on average (about 80%). These checks, and any counts of repeated searches, are from calculations in our DFT code, another code. The quickest 26 of 28 steps that were searched afresh in both codes had the same sort of outcome, though in one a search found only a part of the path. Their r²SCAN+rVV10 barriers and other energies differed by a mean 0.018 eV (under 2%), and by at most 0.05 eV but for two reaction energies (0.13 and 0.28 eV), whose searches probably found different products. The other 2 weren't compared.", "In a random 44 steps with a whole barrier, a harder search from another seed moved that by a mean 0.04 eV (3%), and lowered no highest saddle by over 0.05 eV, but in two it found only a barrier 0.3 or 0.5 eV (5 or 48%) higher. Of eight with a partial or stray path, it lowered one by 1.05 eV (75% of those barriers' mean). Of 11 with no barrier, it gave a saddle in one. ", "Energies are electronic ones, extrapolated to no smearing, with no zero-point, thermal or entropy terms and no spin–orbit coupling. They hold for this slab and coverage, and the slab's size wasn't varied for this case."], "reacting_bonds": {"mechanism_searched": "The reacting Ge atom gains OH, and the Si atom from which it parts gains H.", "site_and_mechanism": "directly", "bonds_to_form": ["Ge72–O77", "Si46–H78"], "bonds_to_break": ["O77–H78", "Ge72–Si46"]}, "outcome": "One saddle was found on the path.", "values": [{"quantity": "barrier", "definition": "The energy of the saddle less that of the adsorbed complex. The path itself starts 0.06 eV above the latter, and no barrier between those two was calculated.", "eV": {"r²SCAN+rVV10": 1.77, "CCSD(T) on a cluster": 1.99, "HSE06-D3(BJ)": 1.79, "rev-vdW-DF2": 1.71, "RPBE": 1.73, "ωB97M-V on a cluster": 1.87, "r²SCAN+rVV10 on a finer k-mesh": 1.77}, "agreement": "The slab's 3 methods with dispersion span 0.08 eV, or 5% of r²SCAN+rVV10's value.", "zero_point_term_to_add_eV": {"r²SCAN+rVV10": -0.04}}, {"quantity": "saddle's energy from the gas", "definition": "The energy of the saddle less that of the reactants apart. It's negative where the saddle lies below the gas's level.", "eV": {"r²SCAN+rVV10": 1.41, "CCSD(T) on a cluster": 1.66, "HSE06-D3(BJ)": 1.45, "rev-vdW-DF2": 1.36, "RPBE": 1.61, "ωB97M-V on a cluster": 1.53, "r²SCAN+rVV10 on a finer k-mesh": 1.41}, "agreement": "The slab's 3 methods with dispersion agree on the sign, and span 0.09 eV, or 6% of r²SCAN+rVV10's value. RPBE, without dispersion, has the same sign as r²SCAN+rVV10.", "zero_point_term_to_add_eV": {"r²SCAN+rVV10": 0.03}}, {"quantity": "reverse barrier", "definition": "The energy of the saddle less that of the path's end.", "eV": {"r²SCAN+rVV10": 1.43, "CCSD(T) on a cluster": 1.7, "HSE06-D3(BJ)": 1.36, "rev-vdW-DF2": 1.36, "RPBE": 1.63, "ωB97M-V on a cluster": 1.6, "r²SCAN+rVV10 on a finer k-mesh": 1.43}, "agreement": "The slab's 3 methods with dispersion span 0.07 eV, or 5% of r²SCAN+rVV10's value.", "zero_point_term_to_add_eV": {"r²SCAN+rVV10": 0.03}}, {"quantity": "adsorption energy", "definition": "The energy of the adsorbed complex less that of the reactants apart. It's negative where the gas binds, before it reacts. Only places near the reacting sites were searched.", "eV": {"r²SCAN+rVV10": -0.36, "CCSD(T) on a cluster": -0.33, "HSE06-D3(BJ)": -0.35, "rev-vdW-DF2": -0.35, "RPBE": -0.12, "ωB97M-V on a cluster": -0.34, "r²SCAN+rVV10 on a finer k-mesh": -0.36}, "agreement": "The slab's 3 methods with dispersion agree on the sign, and span 0.01 eV, or 3% of r²SCAN+rVV10's value. RPBE, without dispersion, has the same sign as r²SCAN+rVV10.", "zero_point_term_to_add_eV": {"r²SCAN+rVV10": 0.07}}, {"quantity": "reaction energy", "definition": "The energy of the products apart less that of the reactants apart. It's negative where the step releases energy. The surface after was relaxed from this path's end, and may not be in its lowest form.", "eV": {"r²SCAN+rVV10": 0.13, "CCSD(T) on a cluster": 0.17, "HSE06-D3(BJ)": 0.34, "rev-vdW-DF2": 0.18, "RPBE": -0.1, "ωB97M-V on a cluster": 0.16, "r²SCAN+rVV10 on a finer k-mesh": 0.13}, "agreement": "The slab's 3 methods with dispersion agree on the sign, and span 0.21 eV, or 162% of r²SCAN+rVV10's value. RPBE, without dispersion, has the opposite sign to r²SCAN+rVV10.", "zero_point_term_to_add_eV": {"r²SCAN+rVV10": -0.01}}, {"quantity": "reaction energy before anything leaves", "definition": "The energy of the path's end less that of the reactants apart.", "eV": {"r²SCAN+rVV10": -0.03, "CCSD(T) on a cluster": -0.04, "HSE06-D3(BJ)": 0.09, "rev-vdW-DF2": 0.01, "RPBE": -0.02, "ωB97M-V on a cluster": -0.06, "r²SCAN+rVV10 on a finer k-mesh": -0.03}, "agreement": "The slab's 3 methods with dispersion lie on both sides of zero, and span 0.12 eV.", "zero_point_term_to_add_eV": {"r²SCAN+rVV10": 0.0}}, {"quantity": "desorption energy of what leaves", "definition": "The energy of the products apart less that of the path's end. It includes the surface's relaxation afterwards, and no barrier to it was searched for.", "eV": {"r²SCAN+rVV10": 0.16, "CCSD(T) on a cluster": 0.21, "HSE06-D3(BJ)": 0.25, "rev-vdW-DF2": 0.17, "RPBE": -0.09, "ωB97M-V on a cluster": 0.22, "r²SCAN+rVV10 on a finer k-mesh": 0.16}, "agreement": "The slab's 3 methods with dispersion agree on the sign, and span 0.09 eV, or 56% of r²SCAN+rVV10's value. RPBE, without dispersion, has the opposite sign to r²SCAN+rVV10.", "zero_point_term_to_add_eV": {"r²SCAN+rVV10": -0.01}}], "rate_constants": {"about": "log₁₀ of rates in s⁻¹ over one saddle at one site, by harmonic transition-state theory. Each takes its method's energies, and r²SCAN+rVV10's quantum vibrations of the atoms that the zero-point terms cover, with those under 50 cm⁻¹ raised to that. The spread is that of the methods with dispersion. It isn't the whole error, since tunnelling, other paths, anharmonic motion and the other atoms' entropy are left out. None is given where a barrier is too low for the theory, or from a molecule that the method binds by under 3kT. They haven't been checked against measurements, and aren't rates of growth or etching.", "tables": [{"of": "From the gas over the saddle. It's for a free site and an ideal gas at 1 Torr, and holds while adsorbed molecules mostly desorb again. None is given where they would mostly fill the site.", "rates": [{"celsius": 25, "log10_per_second": {"r²SCAN+rVV10": -21.7, "CCSD(T) on a cluster": -26.1, "HSE06-D3(BJ)": -22.4, "rev-vdW-DF2": -21.0, "RPBE": -25.2, "ωB97M-V on a cluster": -23.9}, "spread_in_decades": 5.1}, {"celsius": 250, "log10_per_second": {"r²SCAN+rVV10": -11.4, "CCSD(T) on a cluster": -13.9, "HSE06-D3(BJ)": -11.8, "rev-vdW-DF2": -11.0, "RPBE": -13.4, "ωB97M-V on a cluster": -12.7}, "spread_in_decades": 2.9}, {"celsius": 600, "log10_per_second": {"r²SCAN+rVV10": -5.8, "CCSD(T) on a cluster": -7.3, "HSE06-D3(BJ)": -6.1, "rev-vdW-DF2": -5.6, "RPBE": -7.0, "ωB97M-V on a cluster": -6.6}, "spread_in_decades": 1.7}]}, {"of": "From the adsorbed complex over the saddle. The molecule can desorb instead, so this doesn't rank gases by how readily they react.", "rates": [{"celsius": 25, "log10_per_second": {"r²SCAN+rVV10": -17.6, "CCSD(T) on a cluster": -21.3, "HSE06-D3(BJ)": -18.0, "rev-vdW-DF2": -16.6, "RPBE": null, "ωB97M-V on a cluster": -19.3}, "spread_in_decades": 4.7}, {"celsius": 250, "log10_per_second": {"r²SCAN+rVV10": -5.2, "CCSD(T) on a cluster": -7.3, "HSE06-D3(BJ)": -5.4, "rev-vdW-DF2": -4.6, "RPBE": null, "ωB97M-V on a cluster": -6.2}, "spread_in_decades": 2.7}, {"celsius": 600, "log10_per_second": {"r²SCAN+rVV10": 1.4, "CCSD(T) on a cluster": 0.1, "HSE06-D3(BJ)": 1.2, "rev-vdW-DF2": 1.7, "RPBE": null, "ωB97M-V on a cluster": 0.8}, "spread_in_decades": 1.6}]}, {"of": "Backwards from the path's end over the saddle. The molecule can desorb instead, so this doesn't rank gases by how readily they react.", "rates": [{"celsius": 25, "log10_per_second": {"r²SCAN+rVV10": -13.0, "CCSD(T) on a cluster": -17.5, "HSE06-D3(BJ)": -11.7, "rev-vdW-DF2": -11.7, "RPBE": null, "ωB97M-V on a cluster": -15.7}, "spread_in_decades": 5.8}, {"celsius": 250, "log10_per_second": {"r²SCAN+rVV10": -2.4, "CCSD(T) on a cluster": -4.9, "HSE06-D3(BJ)": -1.6, "rev-vdW-DF2": -1.6, "RPBE": null, "ωB97M-V on a cluster": -3.9}, "spread_in_decades": 3.3}, {"celsius": 600, "log10_per_second": {"r²SCAN+rVV10": null, "CCSD(T) on a cluster": null, "HSE06-D3(BJ)": 3.7, "rev-vdW-DF2": null, "RPBE": null, "ωB97M-V on a cluster": null}}]}]}, "notes": ["The search met a form of the surface 0.02 eV below the one that it began from, and energies count from the lower. A state that doesn't share that form may be too high by about as much.", "A separate search over sites and conformers found no product of this equation alone that lies more than 0.05 eV below this path's."], "states": {"about": "All of these are r²SCAN+rVV10's, unless a key names another method. An atom's number is its place in the cell, and a bonded neighbour is any atom within about 1.3 times the sum of the covalent radii, which at a saddle can be a mere contact. Energies count from the surface before the step, with any arriving gas far away. An imaginary wavenumber is from DFT's curvature along a direction that the optimiser's model gave, so its size is roughly a lower limit. Stiff vibrations are the harmonic ones above 1300 cm⁻¹, of the atoms around the reacting bonds alone. A slab's gap and edges are those of the whole thin slab at its k-points, surface states and underside included, so they aren't the material's own. Those points omit Γ, so they can overstate even the slab's gap, and serve only to compare states. Where a molecule has no bound empty level, its LUMO is a state of its box. The dipole is the whole cell's, and is positive where its positive end is on top. Bader's charges are left out where their basins were doubtful, and on a slab with covalent bonds between like atoms, where their signs can mislead. Hirshfeld's are on another scale, and are usually several times smaller. ", "in_order": [{"state": "the surface before the step", "is": "a minimum", "lengths_Å": {"Ge72–Si46": 2.39}, "stiff_vibrations_per_cm": [2082, 2139, 3767], "bonded_neighbours_Å": {"Si46": "Si45 2.34, Si37 2.35, Si43 2.35, Ge72 2.39", "Ge72": "H74 1.53, H73 1.54, O75 1.79, Si46 2.39"}, "hirshfeld_charges_e": {"Si46": 0.0, "Ge72": 0.29}, "gap_eV": {"r²SCAN+rVV10": 1.43, "HSE06-D3(BJ)": 1.85}, "band_edges_from_the_vacuum_eV": {"r²SCAN+rVV10": {"highest_filled": -5.31, "lowest_empty": -3.88}, "HSE06-D3(BJ)": {"highest_filled": -5.56, "lowest_empty": -3.7}}, "dipole_e_Å": -0.16}, {"state": "the arriving gas", "is": "a molecule of H₂O", "lengths_Å": {"O77–H78": 0.96}, "stiff_vibrations_per_cm": [1629, 3778, 3882], "bonded_neighbours_Å": {"O77": "H78 0.96, H79 0.96", "H78": "O77 0.96"}, "hirshfeld_charges_e": {"O77": -0.31, "H78": 0.15}, "homo_lumo_gap_eV": {"r²SCAN+rVV10": 7.19, "HSE06-D3(BJ)": 7.95}}, {"state": "the adsorbed complex", "is": "a minimum off the path, the lowest that was found with the gas whole, which may lie at another site", "energy_eV": -0.36, "lengths_Å": {"O77–H78": 0.96, "H79–O75": 1.86, "H79–Ge72": 3.07}, "stiff_vibrations_per_cm": [1650, 2093, 2140, 3561, 3771, 3844], "bonded_neighbours_Å": {"Ge72": "H74 1.53, H73 1.54, O75 1.81, Si46 2.39", "O75": "H76 0.96, Ge72 1.81", "O77": "H78 0.96, H79 0.97", "H78": "O77 0.96", "H79": "O77 0.97"}, "hirshfeld_charges_e": {"Ge72": 0.29, "O75": -0.28, "O77": -0.3, "H78": 0.15, "H79": 0.1}, "gap_eV": {"r²SCAN+rVV10": 1.43, "HSE06-D3(BJ)": 1.85}, "dipole_e_Å": 0.03}, {"state": "the path's start", "is": "a minimum", "energy_eV": -0.3, "lengths_Å": {"Ge72–O77": 3.82, "Si46–H78": 5.46, "O77–H78": 0.96, "Ge72–Si46": 2.38}}, {"state": "the saddle", "is": "a saddle", "energy_eV": 1.41, "lengths_Å": {"Ge72–O77": 1.99, "Si46–H78": 2.13, "O77–H78": 1.05, "Ge72–Si46": 3.11}, "angles_deg": {"H78–O77–Ge72": 92, "Si46–Ge72–O77": 70, "O77–H78–Si46": 150, "Ge72–Si46–H78": 47}, "stiff_vibrations_per_cm": [1401, 2164, 2232, 2330, 3669, 3809], "bonded_neighbours_Å": {"Si46": "Si45 2.35, Si43 2.35, Si37 2.35", "Ge72": "H73 1.51, H74 1.51, O75 1.79, O77 1.99", "O77": "H79 0.97, H78 1.05, Ge72 1.99", "H78": "O77 1.05"}, "hirshfeld_charges_e": {"Si46": -0.09, "Ge72": 0.45, "O77": -0.17, "H78": 0.08}, "gap_eV": {"r²SCAN+rVV10": 1.42, "HSE06-D3(BJ)": 1.85}, "dipole_e_Å": 0.53}, {"state": "the path's end", "is": "a minimum", "energy_eV": -0.03, "lengths_Å": {"Ge72–O77": 1.78, "Si46–H78": 1.49, "O77–H78": 2.74, "Ge72–Si46": 4.23}, "stiff_vibrations_per_cm": [2153, 2166, 2170, 3802, 3807], "bonded_neighbours_Å": {"Si46": "H78 1.49, Si45 2.34, Si43 2.34, Si37 2.35", "Ge72": "H74 1.52, H73 1.52, O75 1.78, O77 1.78", "O77": "H79 0.96, Ge72 1.78", "H78": "Si46 1.49"}, "hirshfeld_charges_e": {"Si46": 0.06, "Ge72": 0.46, "O77": -0.32, "H78": -0.07}, "gap_eV": {"r²SCAN+rVV10": 1.43, "HSE06-D3(BJ)": 1.85}, "dipole_e_Å": 0.0}, {"state": "the surface after the step", "is": "a minimum", "lengths_Å": {"Si46–H78": 1.5}, "stiff_vibrations_per_cm": [2145], "bonded_neighbours_Å": {"Si46": "H78 1.50, Si45 2.35, Si37 2.35, Si43 2.35", "H78": "Si46 1.50"}, "hirshfeld_charges_e": {"Si46": 0.06, "H78": -0.07}, "gap_eV": {"r²SCAN+rVV10": 1.43, "HSE06-D3(BJ)": 1.85}, "band_edges_from_the_vacuum_eV": {"r²SCAN+rVV10": {"highest_filled": -5.05, "lowest_empty": -3.62}, "HSE06-D3(BJ)": {"highest_filled": -5.27, "lowest_empty": -3.42}}, "dipole_e_Å": 0.0}, {"state": "the leaving gas", "is": "a molecule of GeH₄O₂", "lengths_Å": {"Ge72–O77": 1.78}, "stiff_vibrations_per_cm": [2162, 2177, 3812, 3816], "bonded_neighbours_Å": {"Ge72": "H73 1.52, H74 1.52, O75 1.78, O77 1.78", "O77": "H79 0.96, Ge72 1.78"}, "hirshfeld_charges_e": {"Ge72": 0.47, "O77": -0.33}, "homo_lumo_gap_eV": {"r²SCAN+rVV10": 6.92, "HSE06-D3(BJ)": 7.65}}]}, "structures": {"about": "Positions in Å of the reacting groups and the atoms that hold them, with the vacuum along +z. The minima and saddles are r²SCAN+rVV10's. The slab is periodic in its plane, so two bonded atoms may be printed a cell apart.", "the path's start": "Si37 5.77 5.55 13.75; Si43 1.91 5.56 13.79; Si45 3.85 2.21 13.77; Si46 3.85 4.44 14.51; Ge72 3.94 4.47 16.89; H73 4.92 3.44 17.47; H74 4.21 5.85 17.49; O75 2.29 3.98 17.47; H76 2.35 3.39 18.23; O77 0.78 6.33 17.93; H78 -0.16 6.16 17.79; H79 1.20 5.47 17.80", "the saddle": "Si37 5.72 5.53 13.79; Si43 1.97 5.52 13.75; Si45 3.85 2.26 13.77; Si46 3.84 4.43 14.67; Ge72 4.98 4.41 17.57; H73 5.48 3.06 17.09; H74 5.52 5.77 17.17; O75 5.11 4.21 19.34; H76 4.98 5.04 19.81; O77 3.01 4.56 17.64; H78 2.92 4.49 16.60; H79 2.57 3.81 18.07", "the path's end": "Si37 5.77 5.55 13.77; Si43 1.92 5.55 13.76; Si45 3.85 2.22 13.76; Si46 3.84 4.43 14.51; Ge72 5.19 4.72 18.51; H73 5.38 3.30 17.97; H74 5.82 5.84 17.69; O75 5.87 4.63 20.15; H76 5.75 5.46 20.63; O77 3.48 5.19 18.61; H78 3.81 4.43 16.01; H79 2.96 4.54 19.09"}, "run_times": ["relaxations with the learned potential PET-MAD and D3(BJ) (76 atoms): 68 s on 8 vCPUs (AMD EPYC).", "search for the step's paths with the learned potential PET-MAD and D3(BJ) (79 atoms): 2,264 s on 16 vCPUs (AMD EPYC).", "starts for a second search with the learned potential PET-MAD and D3(BJ) (79 atoms): 246 s on 8 vCPUs (AMD EPYC).", "searches for saddles and their ends with a learned potential, and not DFT (79 atoms): 97 s on one shared H100.", "single points on a second search's paths with the learned potential PET-MAD and D3(BJ) (79 atoms): 142 s on 4 vCPUs (AMD EPYC).", "search for the lowest product with the learned potential PET-MAD and D3(BJ) (79 atoms): 120 s on 16 vCPUs (AMD EPYC).", "first guesses at the step's saddles with the learned potential PET-MAD and D3(BJ) (79 atoms): 261 s on 16 vCPUs (AMD EPYC).", "relaxations with a learned potential, and not DFT (72 atoms): 18 s on one shared H100.", "checks of the proposed structures with the learned potential PET-MAD and D3(BJ) (79 atoms): 39 s on 8 vCPUs (AMD EPYC).", "single points of a molecule or a capped cluster in HSE06-D3(BJ), ωB97M-V, r²SCAN+rVV10, in a triple-zeta basis, in PySCF, 7 runs (3 to 21 atoms): 12 to 184 s each on 8 vCPUs (AMD EPYC, Intel Xeon).", "CCSD(T) of a molecule or a capped cluster in a triple-zeta basis, with MP2 in a quadruple-zeta one, in PySCF, 4 runs (18 to 21 atoms): 201 to 906 s each on 16 vCPUs (AMD EPYC).", "CCSD(T) of a molecule or a capped cluster in a triple-zeta basis, with MP2 in a quadruple-zeta one, in PySCF, 3 runs (3 to 14 atoms): 6 to 54 s each on 8 vCPUs (AMD EPYC, Intel Xeon)."]}